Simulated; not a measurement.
{"formula": "C26H18N6O12", "space_group": "P-1", "property": "Bader charges", "method": {"name": "r²SCAN+rVV10, with Bader's analysis of the density", "program": "our DFT code", "known_error": "In our tests on over 100 crystals, our DFT code's and VASP's mean charges of an element differed by 0.01 e in the median, and by about 0.3 e at most, in perchlorates, where our DFT code's match a calculation with all the electrons."}, "notes": ["Sites are numbered by element in the order of the structure's list, and are given only where an element's atoms differ by 0.05 e or more.", "A Bader charge is not an oxidation state: in a salt it's usually smaller, and in an alloy it also counts how the atoms share the space.", "Our own script averages the atoms' charges, and gives any maximum of the density on a bond between two like atoms of a non-metal or metalloid to those atoms.", "The remaining notes are on the crystal's structure and ground state.", "In a crystal of molecules, the gap in r²SCAN+rVV10 was typically 35 to 45% narrower than by G₀W₀ in our tests."], "values": {"mean_charges_e": {"C": 0.26, "H": 0.19, "O": -0.74, "N": -0.21}, "charges_of_unlike_sites_e": {"C1": 0.52, "C2": 0.03, "C3": 0.25, "C4": 0.51, "C5": 0.04, "C6": 0.24, "C7": 0.0, "C8": 0.01, "C9": 0.02, "C10": 0.02, "C11": 0.0, "C12": 1.78, "C13": -0.03, "H1": 0.17, "H2": 0.13, "H3": 0.12, "H4": 0.15, "H5": 0.17, "H6": 0.11, "H7": 0.59, "H8": 0.17, "H9": 0.09, "O1": -0.48, "O2": -0.47, "O3": -0.49, "O4": -1.27, "O5": -0.49, "O6": -1.26, "N1": 0.39, "N2": -1.39, "N3": 0.38}, "mean_basin_volumes_Å3": {"C": 9.5, "H": 5.2, "O": 16.7, "N": 8.8}}, "structure": {"cell": {"a": 4.664, "b": 9.211, "c": 14.598, "alpha": 104.98, "beta": 94.99, "gamma": 94.4}, "sites": [["C", "2i", 0.0107, 0.2528, 0.1789], ["C", "2i", 0.065, 0.7911, 0.2766], ["C", "2i", 0.07, 0.716, 0.4475], ["C", "2i", 0.0751, 0.6532, 0.954], ["C", "2i", 0.1052, 0.1756, 0.5672], ["C", "2i", 0.1025, 0.1403, 0.6538], ["C", "2i", 0.1154, 0.2562, -0.0021], ["C", "2i", 0.1947, 0.1553, 0.1333], ["C", "2i", 0.2316, 0.6797, 0.2927], ["C", "2i", 0.2344, 0.641, 0.379], ["C", "2i", 0.2511, 0.1553, 0.0405], ["C", "2i", 0.4158, 0.6028, 0.2175], ["C", "2i", 0.4402, 0.0562, 0.9861], ["H", "2i", 0.0342, 0.7386, 0.7484], ["H", "2i", 0.0679, 0.8234, 0.2106], ["H", "2i", 0.1626, 0.2642, 0.9279], ["H", "2i", 0.1977, 0.5794, 0.9853], ["H", "2i", 0.2374, 0.1216, 0.5137], ["H", "2i", 0.2994, 0.0843, 0.1718], ["H", "2i", 0.2737, 0.5822, 0.8253], ["H", "2i", 0.365, 0.5546, 0.3918], ["H", "2i", 0.4801, 0.0782, 0.9185], ["O", "2i", 0.0828, 0.2588, 0.4039], ["O", "2i", 0.2558, 0.5961, 0.5566], ["O", "2i", 0.2901, 0.0002, 0.75], ["O", "2i", 0.4294, 0.6488, 0.1449], ["O", "2i", 0.4335, 0.9686, 0.6097], ["O", "2i", 0.4577, 0.5035, 0.7618], ["N", "2i", 0.082, 0.6813, 0.5402], ["N", "2i", 0.1214, 0.6559, 0.8652], ["N", "2i", 0.2877, 0.028, 0.6723]], "relaxed_in": "r²SCAN+rVV10", "starting_structure": "a measured one from the Crystallography Open Database"}, "ground_state": {"method": "r²SCAN+rVV10", "program": "our DFT code", "energy_above_hull_meV_per_atom": 427, "magnetic_order": "none"}, "notes_on_the_results": {"notes": ["The remaining notes are on the crystal's structure and ground state.", "Its volume ends 5% smaller than in the measured structure from which it began. The calculation leaves out thermal and zero-point expansion."]}, "run_times": {"this_property": ["Our DFT code, r²SCAN+rVV10 single point with Bader charges (62 atoms, 84 k-points): 88 s on 16 vCPUs (Intel Xeon)."]}}